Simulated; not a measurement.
{"material": "amorphous Sc₀.₇Ca₀.₃O₁.₁₆N₀.₁₃ on GaN", "family": "amorphous insulators on GaN and silicon carbide", "design": {"channel": "GaN", "host": "Sc", "guest": "Ca", "share": 0.3, "nitrogen": 0.1}, "what": "one cell of amorphous Sc₀.₇Ca₀.₃O₁.₁₆N₀.₁₃", "formula": "Ca14Sc32N6O53", "method": "Quenched from the melt with the learned potential PET-MAD, which also gave the vibrations, and relaxed with its cell in r²SCAN (our DFT code). The gap with vibrations is from one snapshot, so its difference from the gap at rest is noisy. A gap is at Γ. It passes over one filled level for every 20 anions, and up to as many empty ones that are spread over fewer than ten atoms. The optical permittivity is from r²SCAN in VASP.", "check_against_measurements": {"summary": "Barriers for holes were compared with 18 photoemission values from three groups, mostly of simple oxides on GaN. A change of insulator within one group's values was 0.63 eV off, against 1.03 eV for predicting no change, but among the metal oxides alone it was hardly better than predicting no change. Barriers for electrons failed the same check (1.6 eV off, no better than no change), and oxynitrides, the interface's own dipole and the other properties are unchecked.", "properties": {"barrier for holes": {"bar": "missed, with an error in a change of 0.63 eV, where 0.5 was allowed and predicting no change gives 1.03", "least_change_taken_as_resolved": "0.65 eV"}}, "failed": {"barrier for electrons": "an error in a change of 1.63 eV, against a bar of 0.50 and 1.60 for predicting no change"}}, "known_limit": "Against 12 measured cases on GaN and SiC, ten of this method's conduction edges were within about 0.8 eV, as often high as low. MgO's was about 3 eV too low, and that of an oxide of Al and Ti 1.5 eV too high. So a change in the barrier for electrons between insulators was no better than predicting none.", "caveats": ["By our own rule, a cell is partly crystallised if its cations' strongest Bragg peak is over half a perfect crystal's. Glassy ones have 0.15 to 0.4 of it, and some lie between.", "The hybrid's gaps of these glasses can miss those of real films by about 2 eV either way. Silica's is 9.9 eV against a measured 8.9 (Afanas'ev and Stesmans, 2000), and MgO's barriers on GaN are 2.3 eV for holes and 0.1 for electrons, against a measured 1.2 and 2.8 (Supardan and colleagues, 2019)."], "quench_ps": 13.8, "partly_crystallised": false, "gap_ev": {"r2scan": 3.266, "hse06": 4.044, "dielectric_dependent_pbe0": 4.772, "dielectric_dependent_pbe0_with_vibrations": 4.563}, "cations": {"Ca": {"anions_around": 5.786, "median_bond_angstrom": 2.394}, "Sc": {"anions_around": 5.312, "median_bond_angstrom": 2.09}}, "largest_force_left_ev_angstrom": 0.034, "structure_from_learned_potential": {"lattice_angstrom": [[11.354, 0.0, 0.0], [0.0, 11.354, 0.0], [0.0, 0.0, 11.354]], "sites_fractional": [["Ca", 0.5061, 0.375, 0.319], ["O", 0.459, 0.9516, 0.9949], ["O", 0.7942, 0.235, 0.6821], ["Ca", 0.2191, 0.5137, 0.6442], ["Sc", 0.272, 0.697, 0.8921], ["O", 0.2896, 0.9808, 0.2307], ["O", 0.8568, 0.7554, 0.7873], ["Sc", 0.053, 0.1541, 0.9082], ["O", 0.1615, 0.3042, 0.0075], ["O", 0.9682, 0.8123, 0.0498], ["O", 0.2972, 0.1721, 0.5407], ["O", 0.5663, 0.4232, 0.667], ["O", 0.757, 0.6701, 0.1343], ["O", 0.3582, 0.3377, 0.1733], ["Sc", 0.2528, 0.4046, 0.8913], ["Ca", 0.2701, 0.1549, 0.1087], ["Sc", 0.8247, 0.7278, 0.9689], ["O", 0.9032, 0.5699, 0.9436], ["Ca", 0.2088, 0.3359, 0.4375], ["Sc", 0.1922, 0.2108, 0.6767], ["O", 0.153, 0.8075, 0.8115], ["Ca", 0.6987, 0.1429, 0.3202], ["Sc", 0.5035, 0.3251, 0.0503], ["Sc", 0.3848, 0.5587, 0.0888], ["Sc", 0.9841, 0.1344, 0.3185], ["O", 0.1051, 0.043, 0.057], ["O", 0.3902, 0.4191, 0.4917], ["Sc", 0.3802, 0.8562, 0.1139], ["N", 0.2143, 0.5561, 0.9835], ["O", 0.6226, 0.5038, 0.4234], ["O", 0.4199, 0.4479, 0.9391], ["O", 0.303, 0.3452, 0.7254], ["Sc", 0.6702, 0.8206, 0.1817], ["Ca", 0.8698, 0.0023, 0.0901], ["O", 0.1208, 0.7752, 0.3037], ["Sc", 0.7802, 0.2653, 0.0383], ["O", 0.9788, 0.9662, 0.2667], ["N", 0.6501, 0.3716, 0.9329], ["O", 0.9544, 0.0065, 0.892], ["Sc", 0.9491, 0.3248, 0.7266], ["Ca", 0.5476, 0.7961, 0.8858], ["O", 0.3654, 0.6509, 0.7383], ["Ca", 0.5716, 0.0416, 0.5963], ["Sc", 0.6672, 0.2344, 0.8089], ["Sc", 0.2423, 0.6573, 0.376], ["Sc", 0.9658, 0.8304, 0.3892], ["O", 0.6046, 0.2271, 0.1636], ["Sc", 0.406, 0.7938, 0.6266], ["N", 0.7066, 0.1203, 0.9424], ["O", 0.1521, 0.5331, 0.4493], ["Sc", 0.6951, 0.5209, 0.0513], ["Sc", 0.1325, 0.9183, 0.1868], ["Ca", 0.734, 0.3612, 0.5352], ["Sc", 0.5867, 0.0711, 0.0603], ["O", 0.7096, 0.7919, 0.3565], ["O", 0.8649, 0.1546, 0.4444], ["O", 0.031, 0.4767, 0.1544], ["O", 0.4706, 0.9196, 0.4825], ["O", 0.5098, 0.1708, 0.7358], ["O", 0.5008, 0.796, 0.2282], ["O", 0.457, 0.919, 0.7444], ["O", 0.5446, 0.4915, 0.1431], ["O", 0.2104, 0.8196, 0.0548], ["N", 0.9825, 0.9177, 0.5413], ["O", 0.06, 0.6457, 0.6416], ["O", 0.0745, 0.4513, 0.8087], ["O", 0.4357, 0.1739, 0.989], ["O", 0.5733, 0.2278, 0.4756], ["Sc", 0.5397, 0.7823, 0.4069], ["O", 0.6878, 0.9952, 0.1916], ["Sc", 0.8938, 0.0747, 0.5984], ["Sc", 0.0788, 0.8961, 0.9401], ["Sc", 0.0994, 0.8183, 0.641], ["O", 0.0871, 0.3466, 0.5934], ["Sc", 0.9473, 0.5972, 0.7701], ["Sc", 0.0079, 0.431, 0.9757], ["O", 0.8743, 0.4836, 0.6553], ["O", 0.8792, 0.433, 0.398], ["O", 0.2681, 0.5697, 0.2258], ["O", 0.4135, 0.7114, 0.0046], ["O", 0.232, 0.113, 0.8297], ["O", 0.5801, 0.7196, 0.5856], ["O", 0.0236, 0.1586, 0.7172], ["Ca", 0.7688, 0.5903, 0.3229], ["Sc", 0.5111, 0.5508, 0.5423], ["O", 0.2463, 0.8337, 0.5526], ["O", 0.4005, 0.6719, 0.4546], ["Sc", 0.1895, 0.3967, 0.1703], ["N", 0.924, 0.283, 0.9201], ["Ca", 0.7809, 0.7814, 0.5908], ["O", 0.7503, 0.9776, 0.6389], ["Sc", 0.5572, 0.4913, 0.8328], ["Ca", 0.78, 0.9621, 0.832], ["Sc", 0.9822, 0.5279, 0.5098], ["Ca", 0.2969, 0.9935, 0.4396], ["N", 0.1026, 0.2692, 0.2779], ["O", 0.8693, 0.1901, 0.1958], ["O", 0.9036, 0.6752, 0.4473], ["O", 0.6486, 0.6229, 0.9039], ["Ca", 0.0925, 0.659, 0.1218], ["Sc", 0.9335, 0.3657, 0.2479], ["O", 0.7091, 0.862, 0.9942], ["Sc", 0.4463, 0.2899, 0.6016], ["Sc", 0.4033, 0.0674, 0.8451], ["O", 0.7997, 0.4143, 0.1428]]}, "structure_after_r2scan": {"lattice_angstrom": [[11.228, -0.088, 0.106], [-0.088, 11.472, -0.163], [0.106, -0.163, 11.258]], "sites_fractional": [["Ca", 0.5109, 0.3809, 0.322], ["O", 0.4611, 0.9522, 0.9951], ["O", 0.7944, 0.2337, 0.6807], ["Ca", 0.2209, 0.5058, 0.6401], ["Sc", 0.2721, 0.6988, 0.8892], ["O", 0.286, 0.9811, 0.2314], ["O", 0.8634, 0.7525, 0.785], ["Sc", 0.0552, 0.1549, 0.9088], ["O", 0.165, 0.3098, 0.0089], ["O", 0.9727, 0.8171, 0.049], ["O", 0.3008, 0.167, 0.5352], ["O", 0.5681, 0.423, 0.6679], ["O", 0.7609, 0.6742, 0.1348], ["O", 0.3575, 0.3406, 0.188], ["Sc", 0.254, 0.407, 0.8899], ["Ca", 0.2623, 0.1612, 0.1222], ["Sc", 0.8293, 0.7301, 0.9688], ["O", 0.9013, 0.5691, 0.9458], ["Ca", 0.2152, 0.33, 0.4319], ["Sc", 0.1941, 0.2073, 0.673], ["O", 0.16, 0.8108, 0.8033], ["Ca", 0.6973, 0.1467, 0.3219], ["Sc", 0.5006, 0.3277, 0.0568], ["Sc", 0.3921, 0.5698, 0.089], ["Sc", 0.983, 0.1369, 0.3142], ["O", 0.1047, 0.0457, 0.0591], ["O", 0.3907, 0.4184, 0.4983], ["Sc", 0.3805, 0.8589, 0.1146], ["N", 0.2142, 0.5601, 0.9809], ["O", 0.6252, 0.5101, 0.4291], ["O", 0.4204, 0.4469, 0.9461], ["O", 0.3045, 0.3417, 0.7255], ["Sc", 0.6713, 0.8231, 0.183], ["Ca", 0.8676, 0.0042, 0.0882], ["O", 0.1135, 0.7786, 0.3018], ["Sc", 0.7788, 0.2658, 0.0406], ["O", 0.972, 0.9682, 0.2654], ["N", 0.6514, 0.3696, 0.9344], ["O", 0.9571, 0.0063, 0.8921], ["Sc", 0.9523, 0.3218, 0.7254], ["Ca", 0.5514, 0.7952, 0.8799], ["O", 0.3656, 0.6459, 0.7328], ["Ca", 0.5665, 0.0358, 0.5966], ["Sc", 0.6669, 0.2293, 0.8099], ["Sc", 0.2375, 0.6652, 0.3819], ["Sc", 0.9536, 0.8329, 0.3855], ["O", 0.6054, 0.2328, 0.1661], ["Sc", 0.3991, 0.7906, 0.6247], ["N", 0.7051, 0.1188, 0.9428], ["O", 0.1539, 0.5277, 0.4415], ["Sc", 0.7022, 0.5222, 0.0501], ["Sc", 0.1267, 0.9172, 0.1838], ["Ca", 0.7351, 0.3636, 0.5391], ["Sc", 0.5817, 0.076, 0.0644], ["O", 0.7165, 0.795, 0.3581], ["O", 0.8645, 0.1509, 0.4443], ["O", 0.0322, 0.4816, 0.1583], ["O", 0.4645, 0.9116, 0.4818], ["O", 0.5081, 0.169, 0.7368], ["O", 0.5002, 0.7917, 0.2274], ["O", 0.4507, 0.9176, 0.7438], ["O", 0.5477, 0.4964, 0.146], ["O", 0.212, 0.8222, 0.0485], ["N", 0.9786, 0.9156, 0.542], ["O", 0.063, 0.6374, 0.6417], ["O", 0.0746, 0.4506, 0.8072], ["O", 0.4321, 0.1741, 0.9967], ["O", 0.575, 0.2302, 0.4751], ["Sc", 0.5402, 0.7754, 0.4074], ["O", 0.6803, 0.9976, 0.193], ["Sc", 0.8915, 0.0741, 0.5979], ["Sc", 0.0841, 0.9001, 0.9356], ["Sc", 0.0912, 0.8101, 0.6381], ["O", 0.0936, 0.3374, 0.5916], ["Sc", 0.9466, 0.5908, 0.7695], ["Sc", 0.008, 0.4335, 0.9772], ["O", 0.8757, 0.477, 0.6536], ["O", 0.8758, 0.4314, 0.397], ["O", 0.2698, 0.5847, 0.2228], ["O", 0.4156, 0.7157, 0.9992], ["O", 0.2307, 0.1112, 0.8277], ["O", 0.5778, 0.7244, 0.5896], ["O", 0.023, 0.1567, 0.7166], ["Ca", 0.7714, 0.5886, 0.3201], ["Sc", 0.5096, 0.5526, 0.551], ["O", 0.2379, 0.8158, 0.5389], ["O", 0.4011, 0.6658, 0.4558], ["Sc", 0.1925, 0.407, 0.1721], ["N", 0.9257, 0.2836, 0.9212], ["Ca", 0.7783, 0.7816, 0.5918], ["O", 0.7455, 0.9766, 0.6416], ["Sc", 0.5602, 0.4864, 0.8366], ["Ca", 0.7828, 0.961, 0.8323], ["Sc", 0.9824, 0.5289, 0.5053], ["Ca", 0.2913, 0.985, 0.4385], ["N", 0.1026, 0.2718, 0.2713], ["O", 0.8669, 0.1917, 0.1946], ["O", 0.905, 0.674, 0.4495], ["O", 0.6503, 0.6214, 0.9049], ["Ca", 0.0931, 0.6618, 0.1222], ["Sc", 0.9351, 0.3647, 0.246], ["O", 0.7133, 0.8613, 0.9941], ["Sc", 0.4494, 0.2883, 0.6014], ["Sc", 0.4015, 0.0671, 0.8484], ["O", 0.8016, 0.4169, 0.143]]}, "run_times": ["r²SCAN and HSE06 on the channel's crystal in our DFT code (4 atoms): 11 s on 16 vCPUs (Intel Xeon).", "melt, quench and vibrations of the glass with PET-MAD, 6 runs (105 atoms): 922 to 1,402 s each on 4 vCPUs (AMD EPYC, Intel Xeon).", "r²SCAN relaxation of the glass in our DFT code, 6 runs (105 atoms): 171 to 815 s each on 16 vCPUs (AMD EPYC, Intel Xeon).", "levels of the glass in our DFT code, once with HSE06 and twice with dielectric-dependent PBE0, 6 runs (105 atoms): 298 to 610 s each on 16 vCPUs (AMD EPYC, Intel Xeon).", "melt and quench of the insulator on the channel with PET-MAD, 10 runs (291 atoms): 600 to 1,014 s each on 16 vCPUs (AMD EPYC, Intel Xeon).", "r²SCAN relaxation of the stack in our DFT code, 10 runs (381 atoms): 415 to 876 s each on 16 vCPUs (AMD EPYC, Intel Xeon)."]}